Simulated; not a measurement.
{"step": "Rh(CH2CHCHCH2)(Cp)* → Rh(CH2CHCHCH2)* + (Cp)*", "abbreviations": {"Cp": "cyclopentadienyl, C5H5"}, "face": "Rh(211)", "about": "Part of a network of reactions for the thermal atomic layer deposition of Rh on itself. The slab was cut from the crystal at rev-vdW-DF2's lattice (a = 3.811 Å), and is 8.4 Å thick, with its lowest 50% of atoms held. It has (111) terraces three atoms wide, between (100) steps. In rev-vdW-DF2's tests of this slab with Cl, CO and an adatom, a finer k-mesh than the energies' moved an energy of adsorption by up to 0.02 eV (1.3%), a wider cell (where the site was the same) by 0.006 eV (0.4%), and more held layers by 0.03 eV (1.7%), where the percentages are of those energies' mean size. The clean slab has no moment in rev-vdW-DF2, but r²SCAN+rVV10 has a magnetic state that is 2 meV an atom lower, which isn't used.", "method": "Plane-wave PAW DFT in our DFT code. rev-vdW-DF2 made the structures and vibrations, from starts that learned potentials proposed, and r²SCAN+rVV10, optB88-vdW and RPBE are single points on those structures. optB88-vdW is close kin to rev-vdW-DF2, so their agreement shows little, and RPBE has no dispersion, so it binds large fragments too weakly. A star marks what is adsorbed. Each fragment is alone in its cell on a clean face, where a film that grows is crowded and rough. Energies are electronic, with no zero-point energy unless they say so. The slab is Rh120, with its lowest 60 atoms held, in a cell of 1.78 nm² by 25 Å, with a dipole correction. Its k-mesh is 2×2 shifted for structures and 2×2 shifted for energies, which are extrapolated from a Gaussian smearing of 0.2 eV. Each energy had a search for lower electronic states. rev-vdW-DF2's also tested for a magnet, and the other methods have spin only where it found one. Wavenumbers are with the slab held still, so by the reduced mass the stretch of a bond to one of its atoms is too low, by up to about half where that atom is much the lighter. Reactants and products are each at their lowest found, and apart, from runs that aren't among those timed here. For a metal complex that any cycle doses, a whole silane, H2, O2, O3 and N2O, that is only among the forms in which it lands from the gas. Free molecules and solids were relaxed in rev-vdW-DF2 too, in cells and meshes of their own, and each method has one cutoff for them and the slab. Atoms count as bonded within 1.22 times the sum of their covalent radii plus 0.1 Å, and hollows of different stacking aren't told apart.", "search": "The learned potential PET-MAD began 32 scans, and refined the lowest, which it also tried at 24 other places. Another learned potential climbed from 32 copies of the lowest tops. DFT tried 1 of the lowest paths, and a lower one may exist. Moves between sites and conformers are taken to be faster than the step. One calculator jumped between all these structures, which is the likely cause of any warning on its trajectory's energy.", "known_errors": ["Against 15 barriers of small molecules on Ru, Rh, Ir and NiAl, derived from measurements (three are those of functionals that match molecular beams, one of them RPBE), the mean absolute error was 0.41 eV (46% of the mean size) in rev-vdW-DF2, 0.50 (55%) in r²SCAN+rVV10, 0.35 (39%) in optB88-vdW and 0.16 (18%) in RPBE. On average rev-vdW-DF2 put the 7 from the gas 0.56 eV (77%) too low, the 5 splittings on the surface 0.29 eV (31%) too low and the 3 recombinations 0.28 eV (22%) too high. In rev-vdW-DF2, 29 differences between them of over 0.2 eV (0.87 on average) were 58% off, and 86% had the right sign. So rev-vdW-DF2 missed our pass mark (0.2 eV and 25%, with differences under 50% off and 85% right in sign). RPBE met it. Trends between faces are barely tested. No measured case had a halogen, a precursor or a large ligand, or was on Mo or a silicide.", "In all 26 whole reactions that were checked against tabulated enthalpies (of metal halides, carbonyls and RuO₄), all four methods put the way from the gaseous precursor to the film too far uphill, by a mean 1.6 to 1.9 eV a molecule (47% to 57% of the mean size). Their spread doesn't show this error, and how it's shared among the steps is unknown.", "A random 162 steps were searched again on PET-MAD alone, about three times as hard and from another seed. In rev-vdW-DF2 its top was over 0.1 eV lower (about 14% of a typical barrier) in 24, and that much higher in 11. Only 10 of the lower ones were converged saddles that lead to the products, and those were at most 0.5 eV lower.", "As a test of the program alone, VASP made r²SCAN+rVV10 single points on the same structures for 1099 steps of smaller fragments without spin. Its barriers differed from our DFT code's by a mean 0.004 eV (0.6% of their mean size), and by at most 0.03."], "top_above_the_reactants_eV": {"rev-vdW-DF2": 0.13, "r²SCAN+rVV10": 0.12, "optB88-vdW": 0.11, "RPBE": 0.04, "range": "0.09 eV, of values near zero (0.02 eV without RPBE)"}, "top_above_the_free_molecule_eV": {"rev-vdW-DF2": -3.71, "r²SCAN+rVV10": -4.26, "optB88-vdW": -3.68, "RPBE": -1.21, "range": "3.05 eV, 95% of their mean size (0.58 eV without RPBE)", "signs": "agree"}, "reaction_energy_eV": {"rev-vdW-DF2": -1.2, "r²SCAN+rVV10": -1.19, "optB88-vdW": -1.2, "RPBE": -1.53, "range": "0.34 eV, 27% of their mean size (0.01 eV without RPBE)", "signs": "agree"}, "rates": {"about": "By transition-state theory, at kT/h over the highest in free energy of the top and the two sides, with no tunnelling, diffusion or count of equivalent paths. Where two fragments meet, a constant is per site, and is to be multiplied by both coverages. The adsorbate's atoms vibrate harmonically on a rigid slab, with imaginary modes and those under 50 cm⁻¹ raised to that, which understates the entropy of what is loosely bound.", "°C": [200, 300, 400], "forward": {"rev-vdW-DF2_zero_point_change_to_the_top_eV": -0.01, "rev-vdW-DF2_prefactor_over_the_top_at_300_°C_per_s": "6.7e+12", "log10_rate_constant_per_s": {"rev-vdW-DF2": [11.5, 11.8, 11.9], "r²SCAN+rVV10": [11.6, 11.9, 12.0], "optB88-vdW": [11.7, 11.9, 12.1], "RPBE": [12.4, 12.5, 12.6], "range": [0.9, 0.7, 0.7], "range_without_RPBE": [0.2, 0.1, 0.2]}}, "backward": {"rev-vdW-DF2_zero_point_change_to_the_top_eV": -0.07, "rev-vdW-DF2_prefactor_over_the_top_at_300_°C_per_s": "6.2e+12", "log10_rate_constant_per_s": {"rev-vdW-DF2": [-0.7, 1.7, 3.4], "r²SCAN+rVV10": [-0.5, 1.9, 3.5], "optB88-vdW": [-0.5, 1.9, 3.5], "RPBE": [-3.2, -0.4, 1.6], "range": [2.7, 2.3, 1.9], "range_without_RPBE": [0.2, 0.2, 0.1]}}, "from_the_gas": {"about": "Of an ideal gas that is trapped at every collision, and then either leaves or takes this step, on 15 sites a nm².", "collisions_per_site_and_s_at_10_Pa": [5400.0, 4900.0, 4500.0], "log10_chance_per_collision": {"rev-vdW-DF2": [0.0, 0.0, 0.0], "r²SCAN+rVV10": [0.0, 0.0, 0.0], "optB88-vdW": [0.0, 0.0, 0.0], "RPBE": [0.0, 0.0, 0.0], "range": [0.0, 0.0, 0.0], "range_without_RPBE": [0.0, 0.0, 0.0]}}}, "in_rev-vdW-DF2": {"apart": {"Rh(CH2CHCHCH2)(Cp)*": "Rh to 5 Rh; C to 2 Rh; C to 1 Rh (×4)", "Rh(CH2CHCHCH2)*": "Rh to 5 Rh; C to 1 Rh (×2)", "(Cp)*": "C to 1 Rh (×5)"}, "along_the_path": {"before": {"eV_against_the_top_on_the_structures_mesh": -0.31, "parting_Rh1–C20_Å": 2.75, "bonded": "Rh to 5 Rh; C to 2 Rh; H to 1 Rh; C to 1 Rh (×7)"}, "top": {"eV_against_the_top_on_the_structures_mesh": 0.0, "parting_Rh1–C20_Å": 2.44, "bonded": "Rh to 5 Rh; C to 2 Rh; H to 1 Rh; C to 1 Rh (×5)"}}, "at_the_top": {"bonds_to_the_slab_Å": {"Rh1–Rh(s)": [2.55, 2.57, 2.65, 2.66, 2.68], "C2–Rh(s)": [2.17, 2.31], "H4–Rh(s)": [2.01], "C5–Rh(s)": [2.26], "C7–Rh(s)": [2.22], "C12–Rh(s)": [2.17], "C14–Rh(s)": [2.15], "C20–Rh(s)": [2.39]}, "own_bonds_Å": {"C2–C5": 1.45, "C5–C7": 1.44, "Rh1–C9": 2.1, "C7–C9": 1.47, "C12–C14": 1.47, "C14–C16": 1.44, "C16–C18": 1.4, "Rh1–C20": 2.44, "C12–C20": 1.45, "C18–C20": 1.45}, "bader_charge_e": -0.26, "bader_charges_e": {"Rh1": 0.17, "C2": -0.2, "C5": -0.08, "C7": -0.05, "C9": -0.12, "C12": -0.1, "C14": -0.12, "C16": -0.04, "C18": -0.07, "C20": -0.13}, "work_function_eV": {"clean": 5.14, "with_it": 4.47}, "d_band_centre_of_the_bonded_atoms_when_clean_eV": -1.72, "largest_move_of_a_slab_atom_Å": 0.22, "wavenumbers_cm-1": "44i 51 79 98 109 123 134 144 174 185 254 263 320 337 339 420 457 515 539 558 583 613 680 702 742 777 796 820 835 848 858 920 941 956 962 976 986 1016 1025 1033 1066 1118 1218 1226 1274 1289 1332 1354 1365 1381 1387 1407 2584 2878 2963 2987 3001 3016 3019 3075 3093 3111 3130", "structure_Å": "Rh1 0.00 0.00 0.75; C2 3.35 3.60 1.76; H3 3.90 4.32 2.40; H4 3.73 2.56 1.99; C5 1.91 3.77 1.65; H6 1.53 4.77 1.86; C7 0.90 2.76 1.55; H8 -0.12 3.16 1.58; C9 1.00 1.37 2.00; H10 0.31 1.19 2.85; H11 2.01 1.02 2.24; C12 -2.07 -2.50 2.15; H13 -3.12 -2.45 2.44; C14 -1.31 -3.75 2.13; H15 -1.73 -4.70 2.49; C16 0.08 -3.40 2.31; H17 0.90 -4.11 2.36; C18 0.20 -2.02 2.47; H19 1.12 -1.50 2.74; C20 -1.12 -1.42 2.37; H21 -1.43 -0.49 2.84; Rh(s) -0.19 1.41 -1.39; Rh(s) 0.38 -1.28 -1.43; Rh(s) 2.21 0.48 -0.68; Rh(s) -2.37 0.95 0.01; Rh(s) -1.92 -1.72 0.13; Rh(s) 4.09 2.23 0.04; Rh(s) 3.61 4.89 0.03; Rh(s) 1.62 3.15 -0.51; Rh(s) -1.31 -4.34 0.06"}}, "notes": ["Whatever has over nine atoms other than H is in a wider cell than the rest. Each energy is taken against its own cell's clean slab."], "run_times": ["a search for a fragment's poses with the learned potential PET-MAD (141 atoms): 1,648 s on 16 vCPUs (AMD EPYC).", "a search for a step's saddles with the learned potential PET-MAD (141 atoms): 2,817 s on 16 vCPUs (AMD EPYC).", "rev-vdW-DF2 search for a saddle and its ends in our DFT code, with the learned potential PET-MAD choosing the steps (141 atoms): 7,450 s on 16 vCPUs (Intel Xeon).", "rev-vdW-DF2 relaxation of a slab in our DFT code (120 atoms): 124 s on 16 vCPUs (AMD EPYC).", "rev-vdW-DF2 single point on a slab in our DFT code, with a search for lower electronic states, 3 runs (120 to 141 atoms): 351 to 687 s each on 16 vCPUs (Intel Xeon).", "r²SCAN+rVV10 single point on a slab in our DFT code, with a search for lower electronic states, 2 runs (120 to 141 atoms): 295 to 359 s each on 16 vCPUs (AMD EPYC).", "optB88-vdW single point on a slab in our DFT code, with a search for lower electronic states, 2 runs (120 to 141 atoms): 85 to 133 s each on 16 vCPUs (AMD EPYC, Intel Xeon).", "RPBE single point on a slab in our DFT code, with a search for lower electronic states, 2 runs (120 to 141 atoms): 75 to 174 s each on 16 vCPUs (AMD EPYC, Intel Xeon).", "searches for saddles and their ends with a learned potential, and not DFT (141 atoms): 44 s on one shared H100.", "rev-vdW-DF2 force constants of an adsorbate by finite differences in our DFT code, 4 runs (141 atoms): 1,424 to 5,348 s each on 16 vCPUs (AMD EPYC, Intel Xeon)."]}